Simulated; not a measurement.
{"title": "HF breaking the Si–Si back bond of (*Si)₃SiF, with H₂O as the proton's relay, on Si(111), with one H on each top Si atom", "sort": "cleavage of a back bond", "process": "chemical etching, by neutral molecules or atoms in a vacuum, with no ions, light or solvent", "equation": "(*Si)₃SiF + HF(g) + H₂O(g) → (*Si)₂SiF₂ + *SiH + H₂O(g)", "notation": "A star marks an atom that is bound to the rest of the solid, a dot a dangling bond, and (g) one molecule or atom in the gas.", "surface": "Si(111), with one H on each top Si atom. On the reacting Si atom, F took the place of H.", "molecules": ["HF, hydrogen fluoride", "H₂O, water"], "series": [{"series": "A molecule breaks one of a surface atom's bonds (the etchant: HF; the surface: Si(111), with one H on each top Si atom; the site: 1; the bond: to *Si (a back bond); the atom's end groups: F; the atom's bonds to the solid: 3)", "what_changes": "the proton's relay", "here": "H₂O"}, {"series": "A molecule breaks one of a surface atom's bonds (the etchant: HF; the proton's relay: H₂O; the surface: Si(111), with one H on each top Si atom; the site: 1; the bond: to *Si (a back bond); the atom's bonds to the solid: 3)", "what_changes": "the atom's end groups", "here": "F"}, {"series": "A molecule breaks one of a surface atom's bonds (the etchant: HF; the proton's relay: H₂O; the atom's end groups: F; the atom's bonds to the solid: 3; the kind of bond: one to the solid)", "what_changes": "the surface and its site, and where an atom has unlike bonds the one that breaks", "here": "Si(111), with one H on each top Si atom; site 1; (*Si)₃SiF; bond to *Si (a back bond)"}, {"series": "A molecule breaks one of a surface atom's bonds (the etchant: HF; the proton's relay: H₂O; the surface: Si(111), with one H on each top Si atom; the site: 1; the atom's end groups at first: F; the kind of bond: one to the solid; the earlier steps' gas: HF)", "what_changes": "the number of earlier steps on that atom", "here": "0, (*Si)₃SiF, bond to *Si (a back bond)"}], "method": {"slab": "The slab was cut from the bulk crystal, with 3 bilayers and an H-capped back. The lowest bilayer and its H are held. For this record DFT relaxed all but the 27 held atoms of the slab's 72 (Si₅₄H₁₇F), in a periodic cell of 11.53 by 11.53 Å at 120° (1.15 nm²) that is 27.5 Å high.", "dft": "Plane-wave PAW DFT, with a cutoff of 570 eV (around which the plane waves fade out), a 2×2 mesh of k-points shifted from Γ by 0.5 and 0.5 of a step, Gaussian smearing of 0.01 eV and a dipole correction. Each gas is one molecule in a box, at the same cutoff. Structures were converged on r²SCAN+rVV10's own forces, to 0.03 eV/Å unless a doubt says otherwise, by our optimiser, in which a learned potential only chooses the next point. Each energy is then a single point with a search for lower electronic states, magnetic ones included. The values in HSE06-D3(BJ), rev-vdW-DF2, RPBE and ωB97M-V are such single points on r²SCAN+rVV10's structures, and not those methods' own minima or saddles. RPBE has no dispersion term, so can put a state that dispersion binds, as it does a large adsorbed molecule, far too high.", "search": "Paths were searched with the potential PET-MAD (PET-MAD-S 1.6, learned from r²SCAN without spin), with D3(BJ) added. From 3 choices of reacting atoms it relaxed 161 poses with the bonds half made, tried to climb from 11 of them to saddles, and drove the bonds from 16 other starts, and found 12 paths, repeats included. 8 of the lowest paths were then tried in DFT. The record gives one that runs downhill from the gas if there is one, and otherwise the lowest, preferring those without side reactions. Each saddle has a negative curvature in DFT, and was followed down on both sides. A lower path, or another reaction altogether, may exist. Any barrier between the gas and the path's start wasn't searched for in DFT. Beside those counts, a second search from 30 new starts, with another learned potential, offered DFT two further paths. The lowest product was also sought by a second search, from new starts.", "zero_point_terms": "They are harmonic, from the vibrations of 15 atoms at and around the reacting bonds, with all the others held.", "warnings": "The optimiser's points go through the program's interface for dynamics, which can warn of a trajectory's energy whenever the search jumps to an unrelated structure. A real change of electronic state at a given structure shows against its single point, and is then listed as a doubt."}, "known_errors": ["Where 17 saddles from the same search were set against experiments, mostly for small molecules on silicon and metals, r²SCAN+rVV10's energy from the gas was off by 0.38 eV on average (70% of their mean size), and too low in 16. Against seven measured activation energies of eliminations from silanes, halodisilanes and germanes in the gas, r²SCAN+rVV10 with zero-point terms was off by 0.18 eV on average (8%), and missed our mark on the changes between like reactions (0.28 eV off, or about 100% of their mean size). On those molecules ωB97M-V (7%) and CCSD(T) (5%) met our marks. The highest step of one atom's removal didn't predict the measured activation energies of eight whole etches of Si and SiO₂, and missed our mark. Three of those, all by halogens or their atoms, had a stage for which no path to a stable product was found, and the other five were off by 0.8 eV on average (about 80%).", "In a random 44 steps with a whole barrier, a harder search from another seed moved that by a mean 0.04 eV (3%), and lowered no highest saddle by over 0.05 eV, but in two it found only a barrier 0.3 or 0.5 eV (5 or 48%) higher. Of eight with a partial or stray path, it lowered one by 1.05 eV (75% of those barriers' mean). Of 11 with no barrier, it gave a saddle in one. ", "Energies are electronic ones, extrapolated to no smearing, with no zero-point, thermal or entropy terms and no spin–orbit coupling. They hold for this slab and coverage, and the slab's size wasn't varied for this case."], "doubts": ["Some of these results are doubtful; see the notes after them."], "reacting_bonds": {"mechanism_searched": "The reacting Si atom gains F, and the Si atom from which it parts gains H. The proton goes by way of H₂O, which takes it and gives up one of its own.", "site_and_mechanism": "by a relay", "bonds_to_form": ["Si46–F73", "O75–H74", "Si43–H76"], "bonds_to_break": ["F73–H74", "O75–H76", "Si46–Si43"]}, "outcome": "Two saddles were found on the path.", "values": [{"quantity": "barrier", "definition": "The energy of saddle 1 less that of the path's start. It's the path's largest rise from a minimum to a later saddle.", "eV": {"r²SCAN+rVV10": 1.84, "HSE06-D3(BJ)": 2.16, "rev-vdW-DF2": 1.83, "RPBE": 2.28, "ωB97M-V": 2.18}, "agreement": "The slab's 4 methods with dispersion span 0.35 eV, or 19% of r²SCAN+rVV10's value.", "zero_point_term_to_add_eV": {"r²SCAN+rVV10": -0.13}}, {"quantity": "saddle's energy from the gas", "definition": "The energy of saddle 1 less that of the reactants apart. It's negative where the saddle lies below the gas's level.", "eV": {"r²SCAN+rVV10": 1.02, "HSE06-D3(BJ)": 1.4, "rev-vdW-DF2": 1.07, "RPBE": 1.93, "ωB97M-V": 1.42}, "agreement": "The slab's 4 methods with dispersion agree on the sign, and span 0.40 eV, or 39% of r²SCAN+rVV10's value. RPBE, without dispersion, has the same sign as r²SCAN+rVV10.", "zero_point_term_to_add_eV": {"r²SCAN+rVV10": 0.03}}, {"quantity": "reverse barrier", "definition": "The energy of saddle 1 less that of the path's end. It's the largest such rise on the way back from the path's end.", "eV": {"r²SCAN+rVV10": 1.86, "HSE06-D3(BJ)": 2.01, "rev-vdW-DF2": 1.76, "RPBE": 1.97, "ωB97M-V": 2.27}, "agreement": "The slab's 4 methods with dispersion span 0.51 eV, or 27% of r²SCAN+rVV10's value.", "zero_point_term_to_add_eV": {"r²SCAN+rVV10": -0.05}}, {"quantity": "adsorption energy", "definition": "The energy of the path's start less that of the reactants apart. It's negative where the gas binds, before it reacts. Only places near the reacting sites were searched.", "eV": {"r²SCAN+rVV10": -0.81, "HSE06-D3(BJ)": -0.76, "rev-vdW-DF2": -0.76, "RPBE": -0.35, "ωB97M-V": -0.76}, "agreement": "The slab's 4 methods with dispersion agree on the sign, and span 0.05 eV, or 6% of r²SCAN+rVV10's value. RPBE, without dispersion, has the same sign as r²SCAN+rVV10.", "zero_point_term_to_add_eV": {"r²SCAN+rVV10": 0.17}}, {"quantity": "reaction energy", "definition": "The energy of the products apart less that of the reactants apart. It's negative where the step releases energy. The surface after was relaxed from this path's end, and may not be in its lowest form.", "eV": {"r²SCAN+rVV10": -0.63, "HSE06-D3(BJ)": -0.41, "rev-vdW-DF2": -0.49, "RPBE": -0.03, "ωB97M-V": -0.65}, "agreement": "The slab's 4 methods with dispersion agree on the sign, and span 0.24 eV, or 38% of r²SCAN+rVV10's value.", "zero_point_term_to_add_eV": {"r²SCAN+rVV10": 0.03}}, {"quantity": "reaction energy before anything leaves", "definition": "The energy of the path's end less that of the reactants apart.", "eV": {"r²SCAN+rVV10": -0.84, "HSE06-D3(BJ)": -0.61, "rev-vdW-DF2": -0.69, "RPBE": -0.04, "ωB97M-V": -0.85}, "agreement": "The slab's 4 methods with dispersion agree on the sign, and span 0.24 eV, or 29% of r²SCAN+rVV10's value. RPBE, without dispersion, has the same sign as r²SCAN+rVV10.", "zero_point_term_to_add_eV": {"r²SCAN+rVV10": 0.09}}, {"quantity": "desorption energy of what leaves", "definition": "The energy of the products apart less that of the path's end. It includes the surface's relaxation afterwards, and no barrier to it was searched for.", "eV": {"r²SCAN+rVV10": 0.21, "HSE06-D3(BJ)": 0.2, "rev-vdW-DF2": 0.2, "RPBE": 0.01, "ωB97M-V": 0.2}, "agreement": "The slab's 4 methods with dispersion agree on the sign, and span 0.01 eV, or 5% of r²SCAN+rVV10's value.", "zero_point_term_to_add_eV": {"r²SCAN+rVV10": -0.05}}], "rate_constants": {"about": "log₁₀ of rates in s⁻¹ over one saddle at one site, by harmonic transition-state theory. Each takes its method's energies, and r²SCAN+rVV10's quantum vibrations of the atoms that the zero-point terms cover, with those under 50 cm⁻¹ raised to that. The spread is that of the methods with dispersion. It isn't the whole error, since tunnelling, other paths, anharmonic motion and the other atoms' entropy are left out. None is given where a barrier is too low for the theory, or from a molecule that the method binds by under 3kT. They haven't been checked against measurements, and aren't rates of growth or etching.", "tables": [{"of": "From the path's start over saddle 1. The molecule can desorb instead, so this doesn't rank gases by how readily they react.", "rates": [{"celsius": 25, "log10_per_second": {"r²SCAN+rVV10": -17.6, "HSE06-D3(BJ)": -23.0, "rev-vdW-DF2": -17.5, "RPBE": -25.0, "ωB97M-V": -23.4}, "spread_in_decades": 5.9}, {"celsius": 250, "log10_per_second": {"r²SCAN+rVV10": -5.3, "HSE06-D3(BJ)": -8.4, "rev-vdW-DF2": -5.3, "RPBE": -9.6, "ωB97M-V": -8.6}, "spread_in_decades": 3.3}, {"celsius": 600, "log10_per_second": {"r²SCAN+rVV10": 1.2, "HSE06-D3(BJ)": -0.6, "rev-vdW-DF2": 1.3, "RPBE": null, "ωB97M-V": -0.7}, "spread_in_decades": 2.0}]}, {"of": "Backwards from the path's end over saddle 1. The molecule can desorb instead, so this doesn't rank gases by how readily they react.", "rates": [{"celsius": 25, "log10_per_second": {"r²SCAN+rVV10": -19.2, "HSE06-D3(BJ)": -21.6, "rev-vdW-DF2": -17.5, "RPBE": null, "ωB97M-V": -26.1}, "spread_in_decades": 8.6}, {"celsius": 250, "log10_per_second": {"r²SCAN+rVV10": -6.2, "HSE06-D3(BJ)": -7.6, "rev-vdW-DF2": -5.2, "RPBE": null, "ωB97M-V": -10.1}, "spread_in_decades": 4.9}]}]}, "notes": ["Where two minima follow each other on the path, the saddle between them wasn't located. They can differ in conformation or in bonding.", "A separate search over sites and conformers found no product of this equation alone that lies more than 0.05 eV below this path's."], "states": {"about": "All of these are r²SCAN+rVV10's, unless a key names another method. An atom's number is its place in the cell, and a bonded neighbour is any atom within about 1.3 times the sum of the covalent radii, which at a saddle can be a mere contact. Energies count from the surface before the step, with any arriving gas far away. An imaginary wavenumber is from DFT's curvature along a direction that the optimiser's model gave, so its size is a lower limit. Stiff vibrations are the harmonic ones above 1300 cm⁻¹, of the atoms around the reacting bonds alone. Bader's charges are left out where their basins were doubtful, and on a slab with covalent bonds between like atoms, where their signs can mislead. Löwdin's are on another scale, and are too positive by the electrons that their orbitals miss, as their mean shows. A slab's gap and edges are those of the whole thin slab at its k-points, surface states and underside included, so they aren't the material's own. Those points omit Γ, so they can overstate even the slab's gap, and serve only to compare states. Where a molecule has no bound empty level, its LUMO is a state of its box. The dipole is the whole cell's, and is positive where its positive end is on top.", "in_order": [{"state": "the surface before the step", "is": "a minimum", "lengths_Å": {"Si46–Si43": 2.35}, "stiff_vibrations_per_cm": [2151, 2154], "bonded_neighbours_Å": {"Si43": "Si47 2.35, Si52 2.35, Si46 2.35, Si28 2.35", "Si46": "F72 1.62, Si37 2.35, Si45 2.35, Si43 2.35"}, "loewdin_charges_e": {"Si43": -0.02, "Si46": 0.7, "mean of all atoms": 0.04}, "gap_eV": {"r²SCAN+rVV10": 1.41, "HSE06-D3(BJ)": 1.84}, "band_edges_from_the_vacuum_eV": {"r²SCAN+rVV10": {"highest_filled": -5.24, "lowest_empty": -3.83}, "HSE06-D3(BJ)": {"highest_filled": -5.48, "lowest_empty": -3.65}}, "dipole_e_Å": -0.13}, {"state": "the first arriving gas", "is": "a molecule of HF", "lengths_Å": {"F73–H74": 0.92}, "stiff_vibrations_per_cm": [4095], "bonded_neighbours_Å": {"F73": "H74 0.92", "H74": "F73 0.92"}, "loewdin_charges_e": {"F73": -0.46, "H74": 0.53, "mean of all atoms": 0.04}, "homo_lumo_gap_eV": {"r²SCAN+rVV10": 9.73, "HSE06-D3(BJ)": 10.74}}, {"state": "the second arriving gas", "is": "a molecule of H₂O", "lengths_Å": {"O75–H76": 0.96}, "stiff_vibrations_per_cm": [1643, 3811, 3912], "bonded_neighbours_Å": {"O75": "H76 0.96, H77 0.96", "H76": "O75 0.96"}, "loewdin_charges_e": {"O75": -0.73, "H76": 0.43, "mean of all atoms": 0.04}, "homo_lumo_gap_eV": {"r²SCAN+rVV10": 7.22, "HSE06-D3(BJ)": 7.97}}, {"state": "the path's start", "is": "a minimum", "energy_eV": -0.81, "lengths_Å": {"Si46–F73": 5.3, "O75–H74": 1.59, "Si43–H76": 4.92, "F73–H74": 0.96, "O75–H76": 0.96, "Si46–Si43": 2.35}, "stiff_vibrations_per_cm": [1654, 2143, 2174, 3306, 3700, 3862], "bonded_neighbours_Å": {"Si43": "Si46 2.35, Si52 2.35, Si47 2.35, Si28 2.35", "Si46": "F72 1.64, Si45 2.34, Si37 2.35, Si43 2.35", "F73": "H74 0.96", "H74": "F73 0.96", "O75": "H76 0.96, H77 0.97", "H76": "O75 0.96"}, "loewdin_charges_e": {"Si43": -0.02, "Si46": 0.66, "F73": -0.51, "H74": 0.46, "O75": -0.68, "H76": 0.44, "mean of all atoms": 0.04}, "gap_eV": {"r²SCAN+rVV10": 1.41, "HSE06-D3(BJ)": 1.83}, "dipole_e_Å": -0.06}, {"state": "saddle 1", "is": "a saddle", "energy_eV": 1.02, "lengths_Å": {"Si46–F73": 1.75, "O75–H74": 0.99, "Si43–H76": 1.82, "F73–H74": 1.68, "O75–H76": 1.5, "Si46–Si43": 2.39}, "angles_deg": {"H74–F73–Si46": 102, "Si43–Si46–F73": 89, "F73–H74–O75": 152, "H76–O75–H74": 101, "O75–H76–Si43": 136, "Si46–Si43–H76": 82}, "imaginary_wavenumber_per_cm": 900, "stiff_vibrations_per_cm": [1642, 2139, 2163, 3381, 3762], "bonded_neighbours_Å": {"Si43": "H76 1.82, Si52 2.36, Si46 2.39, Si28 2.41, Si47 2.54", "Si46": "F72 1.66, F73 1.75, Si45 2.37, Si43 2.39, Si37 2.47", "F73": "Si46 1.75", "H74": "O75 0.99", "O75": "H77 0.97, H74 0.99", "H76": "Si43 1.82, Si47 1.85"}, "loewdin_charges_e": {"Si43": 0.02, "Si46": 0.93, "F73": -0.52, "H74": 0.42, "O75": -0.6, "H76": 0.19, "mean of all atoms": 0.04}, "gap_eV": {"r²SCAN+rVV10": 1.29, "HSE06-D3(BJ)": 1.71}, "dipole_e_Å": 0.0, "other_bonds_since_the_reactants": "Si47–H76 formed"}, {"state": "intermediate 1", "is": "a minimum", "energy_eV": 0.45, "lengths_Å": {"Si46–F73": 1.67, "O75–H74": 0.97, "Si43–H76": 1.63, "F73–H74": 1.93, "O75–H76": 2.89, "Si46–Si43": 2.5}, "other_bonds_since_the_reactants": "Si47–H76 formed, and Si43–Si47 parted"}, {"state": "intermediate 2", "is": "a minimum", "energy_eV": 0.44, "lengths_Å": {"Si46–F73": 1.65, "O75–H74": 0.97, "Si43–H76": 1.62, "F73–H74": 1.91, "O75–H76": 3.52, "Si46–Si43": 2.54}, "other_bonds_since_the_reactants": "Si47–H76 formed, and Si43–Si47 parted"}, {"state": "saddle 2", "is": "a saddle", "energy_eV": 0.53, "lengths_Å": {"Si46–F73": 1.64, "O75–H74": 0.96, "Si43–H76": 1.55, "F73–H74": 1.94, "O75–H76": 3.47, "Si46–Si43": 2.76}, "angles_deg": {"H74–F73–Si46": 123, "Si43–Si46–F73": 74, "F73–H74–O75": 157, "H76–O75–H74": 59, "O75–H76–Si43": 136, "Si46–Si43–H76": 69}, "imaginary_wavenumber_per_cm": 240, "stiff_vibrations_per_cm": [1647, 1850, 2173, 2194, 3763, 3877], "bonded_neighbours_Å": {"Si43": "H76 1.55, Si28 2.32, Si52 2.34, Si47 2.70, Si46 2.76", "Si46": "F73 1.64, F72 1.64, Si45 2.34, Si37 2.37, Si43 2.76", "F73": "Si46 1.64", "H74": "O75 0.96", "O75": "H77 0.96, H74 0.96", "H76": "Si43 1.55, Si47 1.74"}, "loewdin_charges_e": {"Si43": 0.04, "Si46": 1.07, "F73": -0.48, "H74": 0.41, "O75": -0.74, "H76": 0.0, "mean of all atoms": 0.04}, "gap_eV": {"r²SCAN+rVV10": 1.4, "HSE06-D3(BJ)": 1.82}, "dipole_e_Å": -0.12, "other_bonds_since_the_reactants": "Si47–H76 formed"}, {"state": "the path's end", "is": "a minimum", "energy_eV": -0.84, "lengths_Å": {"Si46–F73": 1.62, "O75–H74": 0.96, "Si43–H76": 1.5, "F73–H74": 1.99, "O75–H76": 4.6, "Si46–Si43": 3.3}, "stiff_vibrations_per_cm": [1643, 2060, 2162, 2182, 3779, 3884], "bonded_neighbours_Å": {"Si43": "H76 1.50, Si28 2.31, Si52 2.33, Si47 2.33", "Si46": "F72 1.62, F73 1.62, Si45 2.35, Si37 2.36", "F73": "Si46 1.62", "H74": "O75 0.96", "O75": "H77 0.96, H74 0.96", "H76": "Si43 1.50"}, "loewdin_charges_e": {"Si43": 0.19, "Si46": 1.17, "F73": -0.48, "H74": 0.41, "O75": -0.73, "H76": -0.11, "mean of all atoms": 0.04}, "gap_eV": {"r²SCAN+rVV10": 1.41, "HSE06-D3(BJ)": 1.84}, "dipole_e_Å": -0.1}, {"state": "the surface after the step", "is": "a minimum", "lengths_Å": {"Si46–F73": 1.61, "Si43–H76": 1.5, "Si46–Si43": 3.3}, "stiff_vibrations_per_cm": [2075, 2165, 2167], "bonded_neighbours_Å": {"Si43": "H76 1.50, Si28 2.31, Si52 2.33, Si47 2.33", "Si46": "F73 1.61, F72 1.62, Si45 2.36, Si37 2.36", "F73": "Si46 1.61", "H76": "Si43 1.50"}, "loewdin_charges_e": {"Si43": 0.19, "Si46": 1.19, "F73": -0.48, "H76": -0.11, "mean of all atoms": 0.04}, "gap_eV": {"r²SCAN+rVV10": 1.41, "HSE06-D3(BJ)": 1.84}, "band_edges_from_the_vacuum_eV": {"r²SCAN+rVV10": {"highest_filled": -5.34, "lowest_empty": -3.94}, "HSE06-D3(BJ)": {"highest_filled": -5.6, "lowest_empty": -3.76}}, "dipole_e_Å": -0.2}, {"state": "the leaving gas", "is": "a molecule of H₂O", "lengths_Å": {"O75–H74": 0.96}, "stiff_vibrations_per_cm": [1642, 3814, 3914], "bonded_neighbours_Å": {"H74": "O75 0.96", "O75": "H77 0.96, H74 0.96"}, "loewdin_charges_e": {"H74": 0.43, "O75": -0.73, "mean of all atoms": 0.04}, "homo_lumo_gap_eV": {"r²SCAN+rVV10": 7.22, "HSE06-D3(BJ)": 7.97}}]}, "structures": {"about": "Positions in Å of the reacting groups and the atoms that hold them, with the vacuum along +z. The minima and saddles are r²SCAN+rVV10's. The slab is periodic in its plane, so two bonded atoms may be printed a cell apart.", "the path's start": "Si28 1.92 5.55 11.40; Si37 5.78 5.55 13.77; Si43 1.91 5.55 13.75; Si45 3.85 2.20 13.75; Si46 3.84 4.43 14.47; Si47 1.93 7.77 14.52; Si52 0.00 4.45 14.54; F72 3.81 4.42 16.11; F73 -0.03 2.19 17.31; H74 0.74 2.67 17.59; O75 1.99 3.52 18.08; H76 1.72 4.33 18.51; H77 2.63 3.80 17.40", "saddle 1": "Si28 1.94 5.60 11.47; Si37 5.63 5.43 13.76; Si43 1.94 5.46 13.88; Si45 3.85 2.17 13.81; Si46 3.76 4.28 14.87; Si47 1.91 7.92 14.52; Si52 -0.07 4.41 14.53; F72 4.53 4.89 16.21; F73 2.63 3.59 16.01; H74 2.09 4.95 16.84; O75 1.97 5.92 16.92; H76 1.97 6.33 15.48; H77 2.84 6.23 17.22", "saddle 2": "Si28 1.93 5.58 11.35; Si37 5.78 5.53 13.85; Si43 2.05 5.23 13.63; Si45 3.86 2.14 13.81; Si46 4.21 4.14 14.97; Si47 1.92 7.78 14.49; Si52 0.05 4.45 14.54; F72 5.27 3.59 16.10; F73 3.15 4.63 16.12; H74 3.52 6.06 17.37; O75 3.78 6.94 17.66; H76 2.86 6.32 14.37; H77 4.42 6.79 18.35", "the path's end": "Si28 1.86 5.58 11.30; Si37 5.84 5.54 13.87; Si43 1.84 5.59 13.60; Si45 3.91 2.14 13.85; Si46 4.40 4.10 15.06; Si47 1.98 7.73 14.52; Si52 0.05 4.41 14.51; F72 5.36 3.57 16.25; F73 3.24 4.70 16.03; H74 3.56 6.10 17.41; O75 3.87 6.95 17.75; H76 3.13 4.83 13.73; H77 4.45 6.71 18.48"}, "notes_on_the_results": {"doubts": ["By intermediate 1, Si43–Si47 parted too. The equation doesn't show that, and the energies include it.", "Another proposed path, which might be lower, came to nothing in DFT. It reacted in another way first."]}, "run_times": ["r²SCAN+rVV10 relaxation, with the learned potential PET-MAD choosing the steps, 9 runs (72 to 77 atoms): 25 to 96 s each on 16 vCPUs (AMD EPYC, Intel Xeon).", "r²SCAN+rVV10 single point, with a search for lower electronic states, 15 runs (72 to 77 atoms): 39 to 183 s each on 16 vCPUs (AMD EPYC, Intel Xeon).", "search for the step's paths with the learned potential PET-MAD and D3(BJ) (77 atoms): 2,754 s on 16 vCPUs (AMD EPYC).", "starts for a second search with the learned potential PET-MAD and D3(BJ) (77 atoms): 140 s on 8 vCPUs (Intel Xeon).", "searches for saddles and their ends with a learned potential, and not DFT (77 atoms): 87 s on one shared H100.", "single points on a second search's paths with the learned potential PET-MAD and D3(BJ) (77 atoms): 101 s on 4 vCPUs (AMD EPYC).", "r²SCAN+rVV10 relaxation of a molecule in the DFT code, with the learned potential PET-MAD choosing the steps, 3 runs (2 to 3 atoms): 11 to 18 s each on 8 vCPUs (AMD EPYC).", "r²SCAN+rVV10 single point of a molecule in the DFT code, with a search for lower electronic states, 3 runs (2 to 3 atoms): 12 to 17 s each on 8 vCPUs (AMD EPYC).", "r²SCAN+rVV10 search for saddles and their ends in the DFT code, with the learned potential PET-MAD choosing the steps (77 atoms): 2,432 s on 16 vCPUs (AMD EPYC).", "search for the lowest product with the learned potential PET-MAD and D3(BJ), 2 runs (74 to 77 atoms): 104 to 158 s each on 16 vCPUs (AMD EPYC, Intel Xeon).", "first guesses at the step's saddles with the learned potential PET-MAD and D3(BJ) (74 atoms): 120 s on 16 vCPUs (Intel Xeon).", "relaxations with a learned potential, and not DFT (74 atoms): 40 s on one shared H100.", "checks of the proposed structures with the learned potential PET-MAD and D3(BJ) (74 atoms): 18 s on 8 vCPUs (AMD EPYC).", "rev-vdW-DF2 single point of a molecule in the DFT code, with a search for lower electronic states, 3 runs (2 to 3 atoms): 9 to 13 s each on 8 vCPUs (AMD EPYC).", "RPBE single point of a molecule in the DFT code, with a search for lower electronic states, 3 runs (2 to 3 atoms): 6 s each on 8 vCPUs (AMD EPYC).", "HSE06-D3(BJ) single point of a molecule in the DFT code, with a search for lower electronic states, 3 runs (2 to 3 atoms): 12 s each on 8 vCPUs (AMD EPYC).", "ωB97M-V single point of a molecule in the DFT code, with a search for lower electronic states, 3 runs (2 to 3 atoms): 29 to 32 s each on 8 vCPUs (AMD EPYC).", "rev-vdW-DF2 single point, with a search for lower electronic states (72 atoms): 32 s on 16 vCPUs (AMD EPYC).", "RPBE single point, with a search for lower electronic states (72 atoms): 26 s on 16 vCPUs (AMD EPYC).", "HSE06-D3(BJ) single point, with a search for lower electronic states (72 atoms): 16 s on one H100.", "ωB97M-V single point, with a search for lower electronic states (72 atoms): 52 s on one H200.", "rev-vdW-DF2 single points on 5 structures in the DFT code, with a search for lower electronic states (77 atoms): 214 s on 16 vCPUs (AMD EPYC).", "RPBE single points on 5 structures in the DFT code, with a search for lower electronic states (77 atoms): 129 s on 16 vCPUs (AMD EPYC).", "HSE06-D3(BJ) single points on 5 structures in the DFT code, with a search for lower electronic states (77 atoms): 68 s on one H200.", "ωB97M-V single points on 5 structures in the DFT code, with a search for lower electronic states (77 atoms): 252 s on one H200.", "r²SCAN+rVV10 force constants by finite differences in the DFT code, 6 runs (72 to 77 atoms): 344 to 587 s each on 16 vCPUs (AMD EPYC).", "r²SCAN+rVV10 force constants by finite differences in the DFT code, 3 runs (2 to 3 atoms): 25 to 34 s each on 8 vCPUs (AMD EPYC)."]}